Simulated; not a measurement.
{"formula": "Pd3Pb", "space_group": "Pm-3m", "property": "relaxed structure and ground state", "method": {"name": "r²SCAN", "program": "ABINIT 10.8.3", "in_general": "The crystal is relaxed with density functional theory in ABINIT, a plane-wave PAW code, using r²SCAN, a meta-GGA functional, with spin. DFT starts from a learned potential's guess (PET-MAD or PET-OMat) where that lies near the starting structure, and from the starting structure too where the guess goes far. A few collinear magnetic orders are tried wherever a moment survives, and the relaxation keeps the starting symmetry unless such an order lowers it. All this is at 0 K, for perfectly ordered crystals, without zero-point energy, spin–orbit coupling, a Hubbard U or long-range dispersion forces. ABINIT's PAW files are the JTH set, which was made with PBE."}, "values": {"volume_Å3_per_atom": 17.03, "density_g_per_cm3": 12.83, "formation_energy_eV_per_atom": -0.31, "band_gap_eV": 0.0, "magnetic_order": "none"}, "structure": {"cell": {"a": 4.084}, "sites": [["Pd", "3c", 0, 0.5, 0.5], ["Pb", "1a", 0, 0, 0]], "relaxed_in": "r²SCAN", "starting_structure": "a measured one from the Crystallography Open Database", "before_relaxation": {"space_group": "Pm-3m", "cell": {"a": 4.014}, "sites": [["Pd", "3c", 0, 0.5, 0.5], ["Pb", "1a", 0, 0, 0]]}}, "measured": ["Measured at an unlisted temperature: a = 4.014 Å (Zeitschrift für Metallkunde 37, 137, 1946; COD 1538795). Cells that old were often given in kX units, and so may be 0.2% too short. The relaxed volume is 5.3% larger."], "notes_on_the_results": {"notes": ["Relaxed Pd₃Pb: space group Pm-3m, 4 atoms in the primitive cell, 17.03 Å³ per atom, 12.83 g/cm³", "Neighbours: Pd has 8 Pd at 2.89 Å and 4 Pb at 2.89 Å [cuboctahedron]. Pb has 12 Pd at 2.89 Å [cuboctahedron].", "Formation energy: −0.310 eV per atom, from fcc Pd (space group Fm-3m, ferromagnetic in r²SCAN, unlike the real metal; the moments lower it by about 10 meV per atom) and fcc Pb (space group Fm-3m).", "Magnetism: no moments. No lower state came from starting with parallel spins.", "Band gap (r²SCAN): none, as the valence and conduction bands overlap, by at least 0.66 eV. The density of states at the Fermi level, averaged over about 0.1 eV, is 0.17 per eV per atom."]}, "run_times": {"this_calculation": ["ABINIT, r²SCAN single point, 3 runs (4 atoms, light settings): from 47 s (500 k-points) to 87 s (500 k-points, spin-polarised) on 16 vCPUs (Intel Xeon), summing to 3.2 min.", "The learned potential PET-OMat, finite-difference Hessian to precondition DFT's relaxation, 2 runs (4 atoms): 7 to 10 s each on 4 vCPUs (AMD EPYC).", "ABINIT, r²SCAN relaxation, 2 runs (4 atoms, 2 steps): 78 s (250 k-points) and 2.0 min (1,458 k-points) on 16 vCPUs.", "ABINIT, r²SCAN single point with band energies (4 atoms, 686 k-points, bands at 294 k-points): 2.0 min on 16 vCPUs (Intel Xeon).", "Together these used 2.3 vCPU-hours."]}}